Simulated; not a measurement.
{"material": "amorphous Hf₅₂Zr₃₇Al₁₁ oxide", "family": "amorphous high-κ oxides", "design": {"base": "Hf", "second": "Al", "second_percent": 11, "third": "Zr", "third_percent": 37, "fourth": null, "fourth_percent": 0, "nitrogen": 0}, "nominal_atomic_percent": {"Al": 3.74, "Hf": 17.66, "O": 66.04, "Zr": 12.56}, "method": "One cell of this glass, which learned potentials quenched from the melt and DFT then relaxed. One cell's values scatter about the glass's. Springs kept the hot anions from pairing. So fast a quench leaves more disorder than a real glass has, and the composition may really crystallise or unmix. VASP then calculated the cells in r²SCAN+rVV10 at one k-point, without spin. A cell counts as relaxed if no force is over 0.15 eV/Å. A learned potential proposes how the ions follow a strain or a field, and directions in which it slides are pinned. That can leave one cell's modulus a fifth too high. The moduli are Voigt's averages, an upper bound. Neighbours are counted within 1.32 times the cation's usual distance to its three nearest anions, and their means are over the cations. The mean bond length averages each kind of bond's median. The formation energy is from the elements' crystals and molecules, whose runs had their own cutoff and k-meshes, with no correction. The electrons' responses are plain r²SCAN's. The spectrum is of independent electrons on a finer mesh, with the empty bands raised by HSE06's shift. Tauc's line is fitted where α is 30,000 to 200,000 per cm, and no gap is given where it ends well below the cells' lowest transitions. The index is at 633 nm, from ε∞ in a finite field, with that spectrum's dispersion.", "check_against_measurements": {"summary": "Against measurements on dense films and bulk glasses of oxides and oxynitrides, this method's mean error, and its root-mean-square error in a change, were: density 1% low and 5% (45 cases); Young's modulus 18% low and 21% (29 cases); index 1% high and 3% (34 cases); dielectric constant κ 3% low and 37% (76 cases); Tauc gap 13% low and 23% (31 cases, and 1 with no value). Over amorphous materials of all sorts, they were 1% high and 2% for 50 bond lengths, and 1% high and 13% for 53 coordination numbers. No formation energy or thermal conductivity was compared.", "properties": {"density": {"bar": "met", "least_change_taken_as_resolved": "12%"}, "Young's modulus": {"bar": "missed, with an error in a change of 21% (23% among films), against a bar of 11% and 64% for predicting no change", "least_change_taken_as_resolved": "26%"}, "refractive index": {"bar": "missed, with an error in a change of 4.1% among films, against a bar of 3.5% and 19% for predicting no change", "least_change_taken_as_resolved": "7%"}, "dielectric constant κ": {"bar": "missed, with an error in a change of 37% (45% among films), against a bar of 15% and 90% for predicting no change", "least_change_taken_as_resolved": "57%"}, "Tauc gap": {"bar": "missed, with an error in a change of 23%, against a bar of 9% and 39% for predicting no change", "least_change_taken_as_resolved": "26%"}, "mean bond length": {"bar": "missed, with an error in a change of 2.7% among films, against a bar of 2% and 22% for predicting no change", "least_change_taken_as_resolved": "4%"}, "mean coordination number": {"bar": "missed, with an error in a change of 13% (15% among films), against a bar of 10% and 69% for predicting no change", "least_change_taken_as_resolved": "17%"}}}, "known_limit": "In the comparison with measurements, five of nine films with much La or Zr had a calculated κ of 1.6 to 1.8 times the measured one, though two of LaLuO₃ had a third too little. So a rise in κ that comes from adding either may not be real.", "atoms_in_the_cell": {"Al": 4, "Hf": 18, "O": 68, "Zr": 13}, "density_g_per_cm3": 7.54, "mean_coordination": 6.371, "mean_bond_length_angstrom": 2.097, "formation_energy_ev_per_atom": -3.639, "failures": ["It gave no elastic constants. They came out unstable, which this method's noise can cause."], "structure_from_the_learned_potential": {"cubic_cell_side_angstrom": 10.76, "positions_angstrom": {"Al": [[9.261, 8.752, 9.92], [2.654, 2.786, 9.836], [6.039, 6.558, 6.517], [4.029, 9.94, 8.509]], "Hf": [[5.075, 6.796, 9.757], [4.1, 0.325, 0.525], [1.978, 10.525, 3.51], [1.904, 3.265, 4.284], [10.398, 8.025, 1.79], [7.404, 5.654, 1.688], [6.863, 0.104, 8.427], [3.927, 4.621, 1.192], [0.661, 0.461, 9.732], [3.186, 4.945, 7.175], [8.891, 3.172, 9.738], [9.952, 5.492, 4.048], [7.757, 8.25, 3.701], [0.169, 2.466, 1.555], [2.409, 6.785, 4.554], [1.892, 1.098, 6.628], [8.23, 6.195, 9.144], [5.196, 5.017, 4.12]], "O": [[9.435, 7.867, 8.441], [6.452, 1.901, 7.567], [3.33, 4.864, 5.1], [9.875, 1.476, 10.5], [0.985, 9.465, 2.206], [6.143, 4.881, 5.946], [7.704, 6.42, 7.219], [0.814, 5.016, 5.271], [8.931, 6.81, 2.55], [9.859, 4.944, 8.711], [2.392, 6.959, 6.561], [3.871, 8.353, 9.294], [1.68, 1.884, 8.592], [9.17, 1.598, 2.17], [4.172, 2.484, 0.183], [5.781, 4.457, 2.137], [5.856, 9.052, 3.447], [1.495, 4.882, 8.209], [2.97, 10.003, 7.068], [3.578, 6.639, 0.471], [9.282, 2.601, 7.818], [1.165, 1.605, 3.108], [8.373, 10.237, 7.243], [3.119, 8.767, 4.217], [3.635, 9.136, 1.274], [8.875, 9.604, 4.765], [6.47, 6.515, 3.439], [6.754, 8.196, 5.734], [3.837, 3.414, 8.462], [8.106, 10.074, 9.934], [0.053, 9.379, 10.549], [0.978, 6.872, 0.815], [5.908, 10.407, 0.716], [7.966, 4.794, 10.746], [1.359, 7.398, 9.094], [3.584, 3.436, 3.044], [0.388, 10.58, 7.765], [8.596, 9.352, 1.988], [10.723, 8.187, 6.189], [3.646, 0.594, 2.476], [4.808, 6.096, 7.846], [1.668, 1.703, 0.345], [6.122, 3.073, 4.473], [4.683, 6.978, 5.281], [9.197, 7.22, 0.061], [6.098, 7.109, 0.981], [8.834, 6.923, 4.924], [4.855, 0.611, 9.249], [0.2, 2.047, 5.844], [6.797, 7.55, 9.341], [5.186, 4.792, 10.34], [0.929, 10.516, 5.232], [2.99, 1.434, 4.898], [5.535, 9.619, 7.54], [10.425, 3.952, 0.217], [2.147, 3.207, 6.436], [6.571, 1.337, 2.53], [3.697, 6.134, 2.927], [9.171, 4.302, 5.711], [0.465, 4.003, 2.939], [5.347, 0.287, 5.111], [2.273, 4.312, 10.715], [8.332, 1.73, 5.285], [7.213, 4.142, 8.516], [7.249, 1.876, 10.194], [0.63, 6.99, 3.494], [2.572, 10.293, 9.914], [8.455, 4.357, 3.003]], "Zr": [[0.047, 3.855, 6.942], [7.911, 2.483, 3.483], [9.693, 0.304, 5.901], [0.695, 5.5, 10.026], [1.349, 8.508, 7.403], [7.492, 3.393, 6.561], [7.76, 0.254, 1.04], [4.776, 7.815, 2.288], [4.837, 1.593, 3.777], [5.62, 2.971, 9.342], [8.724, 8.125, 6.565], [2.272, 8.287, 10.749], [4.95, 9.17, 5.46]]}}, "structure_relaxed_by_dft": {"cubic_cell_side_angstrom": 10.721, "positions_angstrom": {"Al": [[9.235, 8.683, 9.883], [2.637, 2.781, 9.8], [6.006, 6.554, 6.496], [4.001, 9.917, 8.473]], "Hf": [[5.077, 6.805, 9.747], [4.08, 0.33, 0.515], [1.978, 10.479, 3.501], [1.88, 3.249, 4.279], [10.374, 7.976, 1.797], [7.363, 5.634, 1.667], [6.835, 0.104, 8.423], [3.911, 4.602, 1.197], [0.648, 0.446, 9.689], [3.191, 4.94, 7.152], [8.864, 3.14, 9.689], [9.894, 5.469, 4.029], [7.719, 8.228, 3.679], [0.168, 2.443, 1.551], [2.379, 6.742, 4.555], [1.882, 1.102, 6.601], [8.207, 6.139, 9.087], [5.166, 5.005, 4.114]], "O": [[9.451, 7.827, 8.391], [6.43, 1.895, 7.544], [3.302, 4.839, 5.087], [9.824, 1.447, 10.485], [1.008, 9.425, 2.172], [6.069, 4.862, 5.957], [7.67, 6.403, 7.178], [0.815, 5.029, 5.251], [8.882, 6.783, 2.53], [9.828, 4.904, 8.66], [2.397, 6.929, 6.562], [3.873, 8.346, 9.281], [1.657, 1.888, 8.557], [9.142, 1.566, 2.183], [4.157, 2.487, 0.197], [5.765, 4.428, 2.14], [5.831, 9.045, 3.441], [1.504, 4.869, 8.194], [2.957, 9.963, 7.022], [3.572, 6.618, 0.484], [9.267, 2.558, 7.775], [1.173, 1.596, 3.084], [8.321, 10.201, 7.215], [3.096, 8.729, 4.189], [3.629, 9.119, 1.274], [8.848, 9.57, 4.743], [6.434, 6.498, 3.428], [6.716, 8.177, 5.721], [3.822, 3.413, 8.446], [8.107, 10.02, 9.892], [0.064, 9.323, 10.504], [1.003, 6.835, 0.833], [5.896, 10.37, 0.671], [7.94, 4.75, 10.706], [1.375, 7.356, 9.071], [3.578, 3.416, 3.043], [0.373, 10.544, 7.723], [8.565, 9.299, 1.962], [10.707, 8.103, 6.117], [3.635, 0.59, 2.466], [4.799, 6.108, 7.839], [1.668, 1.682, 0.336], [6.114, 3.07, 4.478], [4.649, 6.952, 5.246], [9.223, 7.13, 0.041], [6.076, 7.113, 0.996], [8.777, 6.895, 4.897], [4.815, 0.634, 9.205], [0.216, 2.066, 5.778], [6.822, 7.531, 9.338], [5.187, 4.793, 10.311], [0.911, 10.481, 5.209], [2.968, 1.438, 4.882], [5.51, 9.58, 7.527], [10.386, 3.919, 0.206], [2.14, 3.206, 6.427], [6.531, 1.34, 2.503], [3.659, 6.099, 2.922], [9.131, 4.286, 5.677], [0.454, 3.987, 2.932], [5.308, 0.305, 5.107], [2.26, 4.298, 10.69], [8.29, 1.726, 5.256], [7.205, 4.132, 8.479], [7.226, 1.844, 10.136], [0.612, 6.964, 3.468], [2.555, 10.262, 9.855], [8.425, 4.346, 2.964]], "Zr": [[0.059, 3.852, 6.919], [7.873, 2.484, 3.454], [9.646, 0.325, 5.884], [0.685, 5.493, 9.999], [1.318, 8.465, 7.384], [7.445, 3.376, 6.516], [7.749, 0.246, 1.021], [4.74, 7.797, 2.312], [4.81, 1.606, 3.753], [5.602, 2.975, 9.317], [8.701, 8.099, 6.529], [2.262, 8.266, 0.008], [4.912, 9.155, 5.459]]}}, "run_times": ["melt and quench on the learned potential PET-MAD-S 1.6 (with VASP's single points, to correct its pressure), 6 runs (100 to 103 atoms): 7,286 to 9,114 s each on 4 vCPUs (AMD EPYC).", "r²SCAN+rVV10 relaxation in VASP, 6 runs (100 to 103 atoms): 406 to 693 s each on 16 vCPUs (AMD EPYC).", "r²SCAN response to a field in VASP, 4 runs (100 to 103 atoms): 987 to 2,273 s each on 16 vCPUs (AMD EPYC, Intel Xeon).", "r²SCAN+rVV10 force constants in VASP, 4 runs (100 to 103 atoms): 568 to 827 s each on 16 vCPUs (AMD EPYC, Intel Xeon).", "r²SCAN+rVV10 elastic constants in VASP, 5 runs (100 to 103 atoms): 753 to 1,236 s each on 16 vCPUs (AMD EPYC, Intel Xeon).", "HSE06 levels in VASP, 4 runs (100 to 103 atoms): 197 to 334 s each on 16 vCPUs (AMD EPYC, Intel Xeon).", "r²SCAN optical spectrum in VASP, 4 runs (100 to 103 atoms): 607 to 1,048 s each on 16 vCPUs (AMD EPYC).", "r²SCAN+rVV10 elastic constants in VASP, with no result: 1,311 s on 16 vCPUs (AMD EPYC)."]}